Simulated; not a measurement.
{"formula": "Ba3Pt8Au", "space_group": "R3m", "property": "plasma frequency and Fermi velocity", "method": {"name": "r²SCAN", "program": "The DFT code and BoltzTraP2 26.3.1", "known_error": "In our tests on 28 metals, its plasma frequencies missed the measured ones by 13% in the median and were mostly too high, most of all in the magnets Fe and FeSn, at 1.7 and 2.6 times the measured."}, "notes": ["BoltzTraP2 interpolated the bands from 663 irreducible k-points. The sums over the Fermi surface are at 300 K, without spin–orbit coupling. The plasma frequency is Drude's, unscreened. All electrons are taken to have one mean free path λ, which isn't calculated. Correlations that make electrons heavier are left out."], "structure": {"cell": {"a": 5.559, "c": 27.235}, "sites": [["Ba", "3a", 0, 0, 0], ["Ba", "3a", 0, 0, 0.1279], ["Ba", "3a", 0, 0, 0.5086], ["Pt", "3a", 0, 0, 0.315], ["Pt", "3a", 0, 0, 0.8157], ["Pt", "9b", 0.1661, 0.8339, 0.9011], ["Pt", "9b", 0.1684, 0.8316, 0.3965], ["Au", "3a", 0, 0, 0.6319]], "relaxed_in": "r²SCAN", "starting_structure": "a calculated one from the Alexandria database"}, "values": {"plasma_frequency_eV": 3.83, "rms_fermi_velocity_1e5_m_per_s": 4.1, "resistivity_times_mean_free_path_1e-16_ohm_m2": 15.6, "lowest_plasma_frequency_eV": 3.76, "highest_plasma_frequency_eV": 3.86, "resistivity_times_mean_free_path_along_best_axis_1e-16_ohm_m2": 14.6, "resistivity_times_mean_free_path_along_worst_axis_1e-16_ohm_m2": 16.1}, "ground_state": {"method": "r²SCAN", "program": "dft", "energy_above_hull_meV_per_atom": 69, "magnetic_order": "none"}, "notes_on_the_results": {"notes": ["The plasma frequency is 3.86 eV in the ab plane and 3.76 along c, with a root mean square of 3.83. On their own k-mesh, these sums have 0.68 states per eV and atom at the Fermi level.", "The resistivity times λ is 16.1 × 10⁻¹⁶ Ω m² in the ab plane and 14.6 along c, with a harmonic mean of 15.6."]}, "run_times": {"this_property": ["r²SCAN single point with band energies (12 atoms, 196 k-points, bands at 42 k-points): 41 s on 4 vCPUs (Intel Xeon).", "r²SCAN single point with band energies, 6 runs (12 atoms, 196 k-points): from 19 s (bands at 98 k-points) to 80 s (bands at 663 k-points) on 16 vCPUs (Intel Xeon), summing to 5.2 min.", "BoltzTraP2, band interpolation and Boltzmann transport, 4 runs (12 atoms, 6 bands): from 4 s (42 irreducible k-points) to 6 s (663 irreducible k-points) on 4 vCPUs, summing to 20 s.", "Together these used 87 vCPU-minutes."]}}